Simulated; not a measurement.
{"formula": "Ta2CAs", "space_group": "P6_3/mmc", "property": "Bader charges", "method": {"name": "r²SCAN, with Bader's analysis of the density", "program": "our DFT code", "known_error": "In our tests on over 100 crystals, our DFT code's and VASP's mean charges of an element differed by 0.01 e in the median, and by about 0.3 e at most, in perchlorates, where our DFT code's match a calculation with all the electrons."}, "notes": ["A Bader charge is not an oxidation state: in a salt it's usually smaller, and in an alloy it also counts how the atoms share the space.", "Our own script averages the atoms' charges, and gives any maximum of the density on a bond between two like atoms of a non-metal or metalloid to those atoms.", "Electrons between the atoms, as in an electride, count as an atom's unless the density has a maximum there.", "The values leave out spin–orbit coupling."], "structure": {"cell": {"a": 3.335, "c": 11.791}, "sites": [["Ta", "4f", "1/3", "2/3", 0.5938], ["C", "2a", 0, 0, 0], ["As", "2c", "1/3", "2/3", 0.25]], "relaxed_in": "r²SCAN", "starting_structure": "a calculated one, made by putting other elements into a structure from the Materials Project or the Crystallography Open Database and relaxing it with the learned potential PET-OMat"}, "values": {"mean_charges_e": {"Ta": 1.61, "C": -2.01, "As": -1.21}, "mean_basin_volumes_Å3": {"Ta": 12.5, "C": 11.8, "As": 20.1}}, "ground_state": {"method": "r²SCAN", "program": "our DFT code", "energy_above_hull_meV_per_atom": 0, "magnetic_order": "none"}, "run_times": {"this_property": ["Our DFT code, r²SCAN single point with Bader charges (8 atoms, 1,125 k-points): 30 s on 4 vCPUs (AMD EPYC)."]}}